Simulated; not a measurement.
{"formula": "La3Ag4Si4", "space_group": "Immm", "property": "optical response and colour of a metal", "method": {"name": "r²SCAN", "program": "dft", "known_error": "In our tests on 21 metals, its reflectance near 633 nm missed the measured one by 4 percentage points in the median, but by 19 to 28 in copper, TiN and AuAl₂, and in an earlier test by 38 in VN."}, "notes": ["The spectrum is that of independent particles, without local fields or spin–orbit coupling. The free electrons' damping isn't calculated, but taken as 0.1 eV. The transitions between bands are smeared by 0.1 eV, and their lifetimes, which would smooth peaks and dips, are left out.", "A reflectance is a flat surface's at normal incidence, and the colour is that of its mirror reflection in daylight. They and ε are means over polarisations. The film is free-standing and has that mean ε, and the sunlight is AM1.5G. The sphere is far smaller than the wavelength, and a value for a range is a mean over photon energy.", "r²SCAN puts the filled d bands of Ag too high, so any transitions from them begin too low, in a true metal by some tenths of an eV. r²SCAN misplaces the f levels of La, so the transitions from or to them are unreliable.", "The lowest plasmon is taken as the first energy at which ε₁ rises through zero with an ε₂ under 2, or under 5 if that zero is sharp. The strongest peak of energy loss can lie far higher. Over 8 eV ε₁ often grazes zero, so the plasmon can be many eV wide, and another zero could have counted. Its energy hasn't been tested against measurement."], "structure": {"cell": {"a": 4.491, "b": 7.112, "c": 14.81}, "sites": [["La", "2a", 0, 0, 0], ["La", "4j", 0.5, 0, 0.3692], ["Ag", "8l", 0, 0.3068, 0.3345], ["Si", "4h", 0, 0.1706, 0.5], ["Si", "4i", 0, 0, 0.2155]], "relaxed_in": "r²SCAN", "starting_structure": "a calculated one from the Open Quantum Materials Database"}, "values": {"unscreened_plasma_energy_of_free_electrons_eV": 2.64, "least_unscreened_plasma_energy_over_polarisations_eV": 1.94, "polarisation_of_plasmon_and_onset": "along a", "lowest_plasmon_eV": 13.41, "interband_onset_eV": null, "reflectance_percent": {"450 nm": 51, "550 nm": 49, "633 nm": 46, "650 nm": 46}, "permittivity_at_633_nm": {"ε1": 8.4, "ε2": 17}, "interband_ε2": {"0.5 eV": 26, "0.75 eV": 17, "1 eV": 14, "1.25 eV": 17, "1.5 eV": 18, "2 eV": 17, "3 eV": 16, "5 eV": 8.2}, "colour_CIELAB": {"L*": 75, "a*": -1, "b*": -3, "C*": 3}, "sunlight_absorbed_by_an_opaque_piece_percent": 51, "daylight_through_a_10_nm_film_percent": 23, "width_of_hyperbolic_range_eV": 0.0, "absorption_of_a_small_sphere_in_water_um2_per_um3": {"400 to 700 nm": 12, "700 to 1350 nm": 4.7}, "mean_interband_ε2_from_800_to_2500_nm": 17}, "ground_state": {"method": "r²SCAN", "program": "dft", "energy_above_hull_meV_per_atom": 41, "magnetic_order": "none"}, "notes_on_the_results": {"notes": ["The free electrons' plasma energy is 2.64 eV (3.4 along a, 2.4 along b and 1.9 along c). The plasmon is given for light polarised along a, where the crystal conducts best. That polarisation's ε₁ first rises through zero at 0.86 eV, but with an ε₂ of 15 that is too damped to count as a plasmon. The lowest zero that is sharp, or has little loss, is the plasmon at 13.41 eV.", "Up to 8 eV, the mean ε₂ of the transitions between bands has a local peak of 21 at 1.6 eV. For light polarised along a, the ε₂ of the transitions between bands is already over 1 at 0.3 eV, the lowest energy that is looked at, so no onset is given. A clear window, in which it stays under 1 just above the plasmon, is looked for only where the plasmon lies under 5 eV.", "The absorption of a small sphere of it in water has no strong, clear peak between 0.5 and 5 eV, but rises to 61 μm² per μm³ by 5 eV. The sphere's plasmon needs ε₁ near −3.5 and a small ε₂.", "From 3.72 eV to 4.41 eV, ε₁ is negative for one polarisation and positive for another, and that is the widest of several such stretches. But to count as hyperbolic it has to be larger in size than ε₂ in both, and no such range is 0.05 eV wide. Within that stretch it comes nearest at 3.96 eV, where ε is 0.90 + 9.5i along a, −3.3 + 7.5i along b and −0.53 + 9.8i along c."]}, "run_times": {"this_property": ["r²SCAN single point with independent-particle optics (11 atoms, 240 k-points, 60-point k-mesh for the optics, 167 bands, k·p interpolation between the k-points): 2.0 min on 4 vCPUs (Intel Xeon)."]}}